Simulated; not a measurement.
{"material": "amorphous Ta₅₂Al₂₈Ti₂₀ oxide", "family": "amorphous high-κ oxides", "design": {"base": "Ta", "second": "Ti", "second_percent": 20, "third": "Al", "third_percent": 28, "fourth": null, "fourth_percent": 0, "nitrogen": 0}, "nominal_atomic_percent": {"Al": 8.97, "O": 67.95, "Ta": 16.67, "Ti": 6.41}, "method": "One cell of this glass, which learned potentials quenched from the melt and DFT then relaxed. One cell's values scatter about the glass's. Springs kept the hot anions from pairing. So fast a quench leaves more disorder than a real glass has, and the composition may really crystallise or unmix. VASP then calculated the cells in r²SCAN+rVV10 at one k-point, without spin. A cell counts as relaxed if no force is over 0.15 eV/Å. A learned potential proposes how the ions follow a strain or a field, and directions in which it slides are pinned. That can leave one cell's modulus a fifth too high. The moduli are Voigt's averages, an upper bound. Neighbours are counted within 1.32 times the cation's usual distance to its three nearest anions, and their means are over the cations. The mean bond length averages each kind of bond's median. The formation energy is from the elements' crystals and molecules, whose runs had their own cutoff and k-meshes, with no correction. The electrons' responses are plain r²SCAN's. The spectrum is of independent electrons on a finer mesh, with the empty bands raised by HSE06's shift. Tauc's line is fitted where α is 30,000 to 200,000 per cm, and no gap is given where it ends well below the cells' lowest transitions. The index is at 633 nm, from ε∞ in a finite field, with that spectrum's dispersion.", "check_against_measurements": {"summary": "Against measurements on dense films and bulk glasses of oxides and oxynitrides, this method's mean error, and its root-mean-square error in a change, were: density 1% low and 5% (45 cases); Young's modulus 18% low and 21% (29 cases); index 1% high and 3% (34 cases); dielectric constant κ 3% low and 37% (76 cases); Tauc gap 13% low and 23% (31 cases, and 1 with no value). Over amorphous materials of all sorts, they were 1% high and 2% for 50 bond lengths, and 1% high and 13% for 53 coordination numbers. No formation energy or thermal conductivity was compared.", "properties": {"density": {"bar": "met", "least_change_taken_as_resolved": "12%"}, "Young's modulus": {"bar": "missed, with an error in a change of 21% (23% among films), against a bar of 11% and 64% for predicting no change", "least_change_taken_as_resolved": "26%"}, "refractive index": {"bar": "missed, with an error in a change of 4.1% among films, against a bar of 3.5% and 19% for predicting no change", "least_change_taken_as_resolved": "7%"}, "dielectric constant κ": {"bar": "missed, with an error in a change of 37% (45% among films), against a bar of 15% and 90% for predicting no change", "least_change_taken_as_resolved": "57%"}, "Tauc gap": {"bar": "missed, with an error in a change of 23%, against a bar of 9% and 39% for predicting no change", "least_change_taken_as_resolved": "26%"}, "mean bond length": {"bar": "missed, with an error in a change of 2.7% among films, against a bar of 2% and 22% for predicting no change", "least_change_taken_as_resolved": "4%"}, "mean coordination number": {"bar": "missed, with an error in a change of 13% (15% among films), against a bar of 10% and 69% for predicting no change", "least_change_taken_as_resolved": "17%"}}}, "atoms_in_the_cell": {"Al": 9, "O": 70, "Ta": 17, "Ti": 7}, "density_g_per_cm3": 6.014, "youngs_modulus_gpa": 102.86, "mean_coordination": 5.242, "mean_bond_length_angstrom": 1.911, "formation_energy_ev_per_atom": -3.105, "static_dielectric_constant": 14.878, "refractive_index": 2.04, "tauc_gap_ev": 4.322, "bulk_modulus_gpa": 82.291, "shear_modulus_gpa": 39.817, "electronic_dielectric_constant": 3.997, "hse06_gap_between_levels_at_gamma_ev": 4.277, "failures": [], "structure_from_the_learned_potential": {"cubic_cell_side_angstrom": 11.074, "positions_angstrom": {"Al": [[3.249, 2.82, 10.737], [9.136, 6.882, 2.714], [5.65, 1.938, 9.701], [1.763, 7.464, 6.894], [2.701, 5.076, 5.636], [3.031, 8.39, 9.641], [3.112, 0.035, 9.08], [6.701, 3.787, 0.25], [3.424, 7.888, 4.177]], "O": [[5.796, 5.757, 6.168], [0.091, 7.494, 1.308], [8.254, 0.216, 2.159], [8.782, 2.815, 7.086], [4.823, 8.112, 6.945], [9.817, 4.299, 10.638], [6.562, 3.349, 5.34], [10.462, 7.064, 3.923], [5.101, 3.214, 10.893], [3.856, 9.545, 4.704], [8.863, 3.226, 3.647], [2.346, 8.521, 8.122], [7.388, 7.321, 7.201], [5.52, 4.97, 8.43], [7.351, 9.614, 0.254], [0.96, 8.662, 5.778], [2.594, 8.252, 2.69], [6.049, 9.984, 3.097], [8.475, 5.085, 8.395], [8.908, 0.146, 7.435], [6.595, 7.398, 9.699], [5.567, 1.616, 3.016], [10.242, 1.818, 9.166], [2.609, 3.955, 9.577], [9.456, 8.167, 6.368], [7.69, 1.081, 4.577], [3.879, 1.405, 9.828], [4.321, 10.848, 1.436], [3.858, 5.748, 1.241], [8.737, 8.713, 3.111], [6.564, 5.498, 0.411], [7.756, 6.386, 3.816], [11.037, 4.016, 8.048], [0.238, 6.718, 7.653], [8.708, 7.224, 0.894], [2.112, 8.667, 0.002], [5.144, 0.471, 5.254], [9.751, 10.527, 10.732], [0.211, 2.573, 2.562], [5.719, 2.277, 7.966], [9.574, 5.333, 6.063], [1.03, 10.985, 1.179], [4.173, 9.82, 9.836], [8.501, 9.065, 8.808], [7.008, 8.98, 5.266], [1.395, 11.06, 9.385], [3.797, 3.758, 6.262], [2.685, 6.868, 5.372], [2.509, 5.742, 7.456], [5.725, 4.25, 2.956], [9.548, 6.977, 9.648], [9.663, 1.765, 0.641], [6.461, 0.653, 10.68], [2.723, 0.832, 3.325], [0.905, 5.949, 10.289], [3.106, 4.728, 3.875], [1.085, 4.356, 5.572], [3.528, 10.987, 7.401], [9.253, 10.33, 5.155], [9.796, 5.204, 1.915], [6.379, 10.225, 7.416], [4.159, 6.975, 9.589], [5.222, 8.31, 0.87], [7.487, 2.943, 9.914], [0.274, 9.659, 3.209], [3.094, 2.911, 1.544], [10.667, 1.964, 5.517], [7.618, 3.089, 1.578], [5.068, 7.254, 3.92], [1.446, 2.075, 0.035]], "Ta": [[9.018, 1.313, 5.966], [6.903, 2.873, 3.534], [5.488, 3.76, 6.871], [10.607, 8.738, 4.665], [4.518, 0.075, 3.46], [5.111, 6.632, 0.177], [4.751, 10.097, 6.424], [8.134, 9.504, 7.065], [5.688, 6.809, 8.025], [9.122, 3.448, 9.05], [1.629, 1.594, 1.96], [6.54, 7.082, 4.975], [10.331, 6.144, 0.099], [0.073, 0.77, 10.412], [1.256, 8.922, 1.64], [7.82, 10.209, 3.645], [9.482, 6.531, 7.485]], "Ti": [[9.559, 3.33, 1.977], [1.477, 5.018, 8.763], [5.369, 10.134, 0.213], [8.325, 0.402, 0.384], [10.673, 3.817, 6.198], [8.109, 8.21, 10.444], [3.967, 4.358, 2.466]]}}, "structure_relaxed_by_dft": {"cubic_cell_side_angstrom": 10.964, "positions_angstrom": {"Al": [[3.201, 2.866, 10.699], [9.135, 6.82, 2.753], [5.618, 1.988, 9.685], [1.809, 7.457, 6.718], [2.723, 5.036, 5.594], [3.066, 8.399, 9.375], [3.072, 0.19, 9.014], [6.673, 3.821, 0.332], [3.392, 7.685, 3.981]], "O": [[5.962, 5.546, 6.149], [0.123, 7.357, 1.353], [8.003, 0.353, 2.144], [8.73, 2.832, 6.946], [4.9, 7.761, 6.582], [9.672, 4.262, 10.515], [6.527, 3.18, 5.287], [10.403, 7.073, 4.003], [5.061, 3.268, 10.891], [3.64, 9.316, 4.645], [8.8, 2.816, 3.781], [2.801, 8.623, 7.669], [7.388, 7.273, 7.156], [5.471, 4.834, 8.412], [7.257, 9.502, 0.365], [0.983, 8.765, 5.788], [2.728, 8.075, 2.424], [5.914, 9.799, 3.001], [8.401, 5.112, 8.28], [8.583, 0.202, 7.084], [6.534, 7.268, 9.621], [5.333, 1.542, 3.027], [10.022, 1.756, 9.077], [2.639, 3.979, 9.477], [9.383, 8.335, 6.397], [7.364, 0.908, 4.539], [3.854, 1.475, 9.829], [4.099, 10.714, 1.434], [3.741, 5.641, 1.157], [8.746, 8.664, 3.003], [6.512, 5.52, 0.524], [7.735, 6.36, 3.821], [10.929, 4.021, 8.033], [0.337, 6.819, 7.607], [8.649, 7.093, 0.936], [1.973, 8.53, 10.694], [4.952, 0.254, 5.298], [9.674, 10.396, 10.714], [0.258, 2.551, 2.644], [5.699, 2.164, 7.934], [9.562, 5.391, 6.011], [1.045, 10.857, 1.097], [4.118, 9.818, 9.724], [8.295, 9.119, 8.863], [7.053, 8.908, 5.191], [1.36, 10.956, 9.246], [3.777, 3.698, 6.224], [2.549, 6.791, 5.192], [2.588, 5.799, 7.368], [5.677, 4.165, 2.959], [9.473, 6.976, 9.565], [9.604, 1.756, 0.714], [6.369, 0.649, 10.63], [2.606, 0.759, 3.392], [0.913, 5.884, 10.183], [3.093, 4.692, 3.846], [1.122, 4.345, 5.587], [3.395, 0.178, 7.329], [9.395, 10.511, 4.735], [9.757, 5.077, 1.985], [6.002, 9.896, 7.455], [4.12, 6.95, 9.378], [5.081, 8.215, 0.823], [7.378, 2.958, 9.861], [0.51, 9.505, 3.124], [3.066, 2.843, 1.584], [10.677, 2.001, 5.493], [7.584, 3.101, 1.651], [5.033, 7.058, 3.832], [1.406, 2.099, 0.033]], "Ta": [[8.937, 1.39, 5.629], [6.77, 2.677, 3.478], [5.478, 3.629, 6.816], [10.566, 8.81, 4.615], [4.379, 10.898, 3.511], [5.012, 6.542, 0.127], [4.332, 9.815, 6.493], [7.839, 9.444, 7.129], [5.672, 6.64, 7.934], [8.989, 3.428, 8.887], [1.63, 1.534, 1.984], [6.471, 7.007, 4.965], [10.231, 6.031, 0.114], [0.068, 0.774, 10.314], [1.32, 8.787, 1.492], [7.711, 10.08, 3.58], [9.44, 6.599, 7.412]], "Ti": [[9.519, 3.199, 2.069], [1.509, 5.022, 8.649], [5.256, 10.059, 0.286], [8.209, 0.38, 0.387], [10.593, 3.802, 6.167], [8.005, 8.102, 10.43], [3.95, 4.306, 2.439]]}}, "run_times": ["melt and quench on the learned potential PET-MAD-S 1.6 (with VASP's single points, to correct its pressure), 6 runs (100 to 103 atoms): 3,232 to 6,723 s each on 4 vCPUs (AMD EPYC, Intel Xeon).", "r²SCAN+rVV10 relaxation in VASP, 6 runs (100 to 103 atoms): 343 to 2,572 s each on 16 vCPUs (AMD EPYC, Intel Xeon).", "r²SCAN response to a field in VASP, 4 runs (100 to 103 atoms): 913 to 1,736 s each on 16 vCPUs (AMD EPYC, Intel Xeon).", "r²SCAN+rVV10 force constants in VASP, 4 runs (100 to 103 atoms): 535 to 821 s each on 16 vCPUs (AMD EPYC).", "r²SCAN+rVV10 elastic constants in VASP, 6 runs (100 to 103 atoms): 516 to 1,811 s each on 16 vCPUs (AMD EPYC, Intel Xeon).", "HSE06 levels in VASP, 4 runs (100 to 103 atoms): 161 to 293 s each on 16 vCPUs (AMD EPYC, Intel Xeon).", "r²SCAN optical spectrum in VASP, 4 runs (100 to 103 atoms): 418 to 976 s each on 16 vCPUs (AMD EPYC, Intel Xeon)."]}